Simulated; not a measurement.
{"property": "core-level binding energies and their shifts (XPS)", "surface": "α-cristobalite SiO₂(101) with 4.9 single silanols per nm²", "species": "What this step leaves on the surface.", "step": "Hydrogen abstraction by a radical, on α-cristobalite SiO₂(101) with 4.9 single silanols per nm²: first Ta(NMe₂)₅ binds at O–H and loses NMe₂ as HNMe₂; and in this step the radical H takes a hydrogen from the grafted group's NMe₂", "equation": "O–Ta(NMe₂)₄* + H → O–Ta(NMe₂)₃(NMeCH₂)* + H₂", "notation": "A star marks what is bound to the surface. The atoms before a grafted atom count the surface's hydrogens that its ligands have taken, and it may be bonded to more. NMe₂ is dimethylamido.", "molecules": ["Ta(NMe₂)₅, pentakis(dimethylamido)tantalum (PDMAT)", "H, hydrogen atom"], "structure_from": "r²SCAN+rVV10 in our DFT code relaxed it, after a search with a learned potential. In that functional the step's energy is -0.81 eV, where a negative one is downhill. That doesn't show that the step occurs, and the product may have lower forms.", "series": ["Core levels after a step on several surfaces: first Ta(NMe₂)₅ binds at X–H and loses NMe₂ as HNMe₂; and in this step the radical H takes a hydrogen from the grafted group's NMe₂, changing the surface", "Core levels after a step on α-cristobalite SiO₂(101) with 4.9 single silanols per nm²: first TaL₅ binds at O–H and loses L as HL; and in this step the radical H takes a hydrogen from the grafted group's L, changing the ligand L", "Core levels after a step on α-cristobalite SiO₂(101) with 4.9 single silanols per nm²: first a precursor of Ta binds at O–H and loses NMe₂ as HNMe₂; and in this step the radical H takes a hydrogen from the grafted group's NMe₂, changing the rest of the precursor", "Core levels after a step on α-cristobalite SiO₂(101) with 4.9 single silanols per nm²: first Ta(NMe₂)₅ binds at O–H and loses NMe₂ as HNMe₂; and in this step the radical R takes a hydrogen from the grafted group's NMe₂, changing the radical R"], "slab": "The slab was cut from the bulk crystal, with two sheets of tetrahedra. Its lowest layers are held at the bulk's places, and their cut bonds are capped with H. Its top was annealed with the learned potential PET-MAD-S 1.6, and r²SCAN+rVV10 then chose among several forms. Here its cell has 64 O, 32 Si, 38 H, Ta, 8 C and 4 N in all, on 1.63 nm², which makes 0.61 of the added species per nm².", "definition": "A binding energy is the energy that takes one electron out of that atom's core shell, with the other electrons relaxed and the nuclei held, as in the main line of an X-ray photoelectron spectrum (XPS). It counts from the clean face's vacuum level, with the substrate's own lines held where they are on the clean face, as spectra are aligned in practice. A measured spectrum counts from the sample's Fermi level, and so lies several eV lower, so it's the distances between the lines here, the substrate's included, that compare with one. A shift is this line less the other, so that a positive one is a higher binding energy. Its initial-state part is the change in the depth of the shell's Kohn–Sham level without a hole, and its final-state part is the rest, which is negative where the hole is better screened. Satellites, multiplets and vibrations are left out.", "method": "Plane-wave PAW DFT in VASP 6.6.1, in r²SCAN, HSE06 and PBEsol, all on that one structure, with a cutoff of 450 eV, real-space projectors, Gaussian smearing of 0.05 eV, the Γ point, and the Coulomb kernel cut off across the vacuum. The PAW files are O, Si_GW, H, Ta_pv, C and N_GW. Each energy is the difference of two self-consistent total energies, with and without the hole (ΔSCF). The hole is spherical and has no spin, and the rest of the core is frozen. The runs are spin-polarised, with the total moment held at 1 μB. The electron leaves the slab. Our own classical correction turns the thin slab, with a hole in every cell, into a thick solid with one hole. It treats the hole as a charge in a layered dielectric (after Komsa and Pasquarello, Phys. Rev. Lett. 110, 095505, 2013), whose permittivity is the slab's own answer to a field in r²SCAN. With a hole the bands' fillings are held, with few or no empty bands, so VASP's warnings of too few bands and of their order are expected. The energy is minimised until a step gains under 3 meV, or for at most 21 steps (twice, if those still gain over 30), in PBEsol from the ground state's orbitals, and then in each other functional from the last one's. That aims at the state which grows out of the ground state, though where the hole pulls an empty level down, electrons can drift into it. Charges are Bader's, from critic2, and count the hole's own. They're only a rough guide to a shift, since a hole makes its atom's basin swell, and the border between two atoms of one element moves easily. So a species' gain of Bader electrons overstates what the hole draws from the slab, most of all where its atom is bonded to the surface. A bond here is a distance within about 0.4 Å of the sum of two covalent radii.", "scale": "The calculation gives only differences, so each functional is made to match one measured line of each element, which no shift depends on: Ta 4f7/2 at 21.6 eV from the Fermi level in tantalum (as given by the X-Ray Data Booklet), with HSE06 made to match r²SCAN on TaCl5 gas instead; N 1s at 405.52 eV in NH3 gas (as given by Jana and Herbert, 2023); C 1s at 290.84 eV in CH4 gas (as given by Wang and Chong, 2025); O 1s at 539.9 eV in H2O gas (as given by Ozaki et al., 2016); Si 2p3/2 at 107.1 eV in SiH4 gas (our estimate from the 107.3 eV that Ozaki et al., 2016 give for Si 2p, which we take for the doublet's centre). ", "known_errors": "Our lab check was on OH, water and small molecules on oxides, half of them on TiO₂. r²SCAN missed 14 measured shifts between two lines of one element in one sample by 0.30 eV on average, or 11% of their mean size (HSE06 by 0.31 eV and PBEsol by 0.29 eV), and by 1.1 at most, and had the right sign in 14 of the 14 of 0.2 eV or more. It missed 4 distances between lines of unlike elements by 0.34 eV on average, or 0.16% (HSE06 by 0.26 eV and PBEsol by 0.53 eV), and by 0.5 at most. That met our own marks. It had no case like this one, with such a species on this sort of substrate, so these values' errors may be larger. A transition metal's own line in a compound is less sure: r²SCAN missed 6 measured shifts of Ti, Cr, Fe and Co between gases by 0.45 eV on average, or 18% (HSE06 by 0.30 eV). The scale of Ta is set in a metallic crystal, and carries over to other materials less well. On such scales r²SCAN's binding energies of gases were off from measurements by -0.1 to +0.1 eV for Sn, -1.2 to -0.3 eV for Ti, -1.1 to -0.3 eV for Cr, +0.3 to +0.4 eV for Fe and +0.2 to +0.9 eV for Co (at most 0.3%), and no other element was tested. A distance between such a line and another element's has that error too, and shifts between like compounds should be surer. On the molecules by which we chose the PAW files, r²SCAN's shifts differed on average from those of all-electron PySCF, whose whole core relaxes, by 0.19 eV for Ta (6%; 3 molecules; 0.07 eV in the final-state part alone), 0.04 eV for N (1%; 8 molecules; 0.02 eV in the final-state part alone), 0.05 eV for C (1%; 10 molecules; 0.03 eV in the final-state part alone), 0.03 eV for O (2%; 8 molecules; 0.05 eV in the final-state part alone) and 0.18 eV for Si (7%; 6 molecules; 0.11 eV in the final-state part alone). In tests on a few insulators and semiconductors, a line moved by 0.03 eV on average and 0.16 at most with the holes twice as far apart, at the same coverage (21 holes, in PBEsol); by 0.03 eV on average and 0.10 at most with a thicker slab (9 holes, in PBEsol); by 0.01 eV on average and 0.08 at most with a finer k-mesh (15 holes, in PBEsol); by 0.03 eV on average and 0.13 at most with a cutoff of 600 eV and exact projectors (9 holes, in r²SCAN). Between our thin slabs of one compound, the distance of the substrate's own lines from each other varies by up to about 0.4 eV (0.7 in SrTiO₃). No shift of a surface species from a free molecule was checked against measurements, and such a one also has the error of the face's vacuum level. The lines are for this coverage, and include the field of the species in the other cells. In three PBEsol tests outside metals, a quarter of the coverage moved a line by 0.14 to 0.37 eV, or 14 to 27% of the species' change to the vacuum level. A line also depends on its structure: bonds 0.02 Å shorter moved one molecule's Hf 4f by 0.22 eV.", "substrate": {"about": "Its own lines are of a hole on one atom near the clean slab's middle, which is only 4 Å under its outermost atoms, moved by their initial-state shifts to the mean of that element's atoms there.", "binding_energy_eV": {"Si 2p3/2": {"r²SCAN": 108.64, "HSE06": 108.69, "PBEsol": 108.4}, "O 1s": {"r²SCAN": 537.97, "HSE06": 537.95, "PBEsol": 537.94}}, "electronic_permittivity_in_the_slab's_middle_in_r²SCAN": 2.2, "change_of_the_vacuum_level_from_the_clean_face's_in_r²SCAN_eV": -0.79}, "lines": [{"line": "Ta 4f7/2", "atom": "Ta1", "which_is": "Ta in C8H23N4Ta, bonded to 4 N, and to O of the surface", "atoms_like_it_with_itself": 1, "bond_lengths_ang": {"N": [1.95, 1.98, 2.06, 2.12], "surface O": [2.0]}, "height_over_the_clean_face's_outermost_heavy_atom_ang": 2.0, "binding_energy_eV": {"r²SCAN": 29.78, "HSE06": 29.58, "PBEsol": 29.38}, "shifts": [{"from": "free Ta(NMe2)5's Ta bonded to 5 N", "eV": {"r²SCAN": 0.4, "HSE06": 0.24, "PBEsol": 0.48}, "initial-state_part_in_r²SCAN_eV": 1.11, "final-state_part_in_r²SCAN_eV": -0.71}], "in_r²SCAN": {"bader_charge_without_and_with_the_hole_e": [2.53, 2.23], "species'_gain_of_bader_electrons_with_the_hole": 0.17, "moment_without_and_with_the_hole_muB": [0.28, 0.64], "correction_for_the_hole's_images_already_included_eV": 2.33}}, {"line": "N 1s", "atom": "N2", "which_is": "N in C8H23N4Ta, bonded to 2 C and Ta", "atoms_like_it_with_itself": 3, "bond_lengths_ang": {"C": [1.46, 1.47], "Ta": [2.06]}, "hydrogen_bonds": ["accepted from O, 1.72 Å from the H"], "height_over_the_clean_face's_outermost_heavy_atom_ang": 1.9, "binding_energy_eV": {"r²SCAN": 403.52, "HSE06": 403.56, "PBEsol": 403.68}, "shifts": [{"from": "free Ta(NMe2)5's N bonded to 2 C and Ta (the mean of 5 such atoms, at 402.88 eV in r²SCAN, which lie from 402.74 to 403.32)", "eV": {"r²SCAN": 0.63, "HSE06": 0.62, "PBEsol": 0.63}, "initial-state_part_in_r²SCAN_eV": 1.16, "final-state_part_in_r²SCAN_eV": -0.53}], "in_r²SCAN": {"bader_charge_without_and_with_the_hole_e": [-1.28, -1.19], "species'_gain_of_bader_electrons_with_the_hole": 0.12, "range_of_the_like_atoms'_initial-state_shifts_from_this_one_eV": [-0.04, 0.23], "correction_for_the_hole's_images_already_included_eV": 2.28}}, {"line": "N 1s", "atom": "N3", "which_is": "N in C8H23N4Ta, bonded to 2 C and Ta", "atoms_like_it_with_itself": 1, "bond_lengths_ang": {"C": [1.34, 1.46], "Ta": [2.12]}, "height_over_the_clean_face's_outermost_heavy_atom_ang": 4.1, "binding_energy_eV": {"r²SCAN": 403.83, "HSE06": 403.94, "PBEsol": 404.15}, "shifts": [{"from": "free Ta(NMe2)5's N bonded to 2 C and Ta (the mean of 5 such atoms, at 402.88 eV in r²SCAN, which lie from 402.74 to 403.32)", "eV": {"r²SCAN": 0.95, "HSE06": 1.0, "PBEsol": 1.1}, "initial-state_part_in_r²SCAN_eV": 1.79, "final-state_part_in_r²SCAN_eV": -0.84}], "in_r²SCAN": {"bader_charge_without_and_with_the_hole_e": [-1.32, -1.25], "species'_gain_of_bader_electrons_with_the_hole": 0.14, "correction_for_the_hole's_images_already_included_eV": 2.35}}, {"line": "C 1s", "atom": "C4", "which_is": "C in C8H23N4Ta, bonded to 3 H and N", "atoms_like_it_with_itself": 7, "bond_lengths_ang": {"H": [1.09, 1.1, 1.1], "N": [1.46]}, "height_over_the_clean_face's_outermost_heavy_atom_ang": 2.7, "binding_energy_eV": {"r²SCAN": 290.97, "HSE06": 291.0, "PBEsol": 290.91}, "shifts": [{"from": "free Ta(NMe2)5's C bonded to 3 H and N", "eV": {"r²SCAN": 0.3, "HSE06": 0.32, "PBEsol": 0.26}, "initial-state_part_in_r²SCAN_eV": 0.83, "final-state_part_in_r²SCAN_eV": -0.53}], "in_r²SCAN": {"bader_charge_without_and_with_the_hole_e": [0.31, -0.76], "species'_gain_of_bader_electrons_with_the_hole": 0.08, "range_of_the_like_atoms'_initial-state_shifts_from_this_one_eV": [-0.31, 0.31], "correction_for_the_hole's_images_already_included_eV": 2.31}}, {"line": "C 1s", "atom": "C5", "which_is": "C in C8H23N4Ta, bonded to 2 H and N", "atoms_like_it_with_itself": 1, "bond_lengths_ang": {"H": [1.08, 1.08], "N": [1.34]}, "height_over_the_clean_face's_outermost_heavy_atom_ang": 4.9, "binding_energy_eV": {"r²SCAN": 289.86, "HSE06": 289.89, "PBEsol": 289.89}, "shifts": [{"from": "free Ta(NMe2)5's C bonded to 3 H and N", "eV": {"r²SCAN": -0.81, "HSE06": -0.8, "PBEsol": -0.75}, "initial-state_part_in_r²SCAN_eV": 0.87, "final-state_part_in_r²SCAN_eV": -1.68}], "in_r²SCAN": {"bader_charge_without_and_with_the_hole_e": [0.44, -0.65], "species'_gain_of_bader_electrons_with_the_hole": 0.12, "moment_without_and_with_the_hole_muB": [0.3, 0.23], "correction_for_the_hole's_images_already_included_eV": 2.38}}, {"line": "O 1s", "atom": "O6", "which_is": "surface O bonded to Si, and to Ta of the species", "atoms_like_it_with_itself": 1, "bond_lengths_ang": {"Si": [1.59], "species Ta": [2.0]}, "height_over_the_clean_face's_outermost_heavy_atom_ang": 0.1, "binding_energy_eV": {"r²SCAN": 536.03, "HSE06": 535.98, "PBEsol": 536.1}, "shifts": [{"from": "the substrate's own line", "eV": {"r²SCAN": -1.94, "HSE06": -1.97, "PBEsol": -1.84}, "initial-state_part_in_r²SCAN_eV": -1.03, "final-state_part_in_r²SCAN_eV": -0.91}], "in_r²SCAN": {"bader_charge_without_and_with_the_hole_e": [-1.47, -0.86], "correction_for_the_hole's_images_already_included_eV": 2.2}}], "agreement_of_the_functionals": {"shifts_whose_sign_they_agree_on": 6, "shifts_whose_sign_they_disagree_on": 0, "their_mean_span": "0.11 eV, or 13% of the shifts' mean size"}, "clean_face's_top_atoms'_binding_energies_in_r²SCAN_eV": ["O bonded to H and Si, 0.3 Å deep: 538.52", "O bonded to 2 Si, 1.3 Å deep: 538.13", "O bonded to 2 Si, 1.9 Å deep: 538.04", "O bonded to 2 Si, 2.9 Å deep: 537.98"], "structure": {"about": "In Å, with z along the outward normal. The atoms with lines are numbered, and the rest of the species and the slab's nearest atoms follow.", "cell_ang": [[12.857, 0.0, 0.0], [-2.052, 12.692, 0.0], [0.0, 0.0, 25.0]], "atoms": ["Ta1 0.00 0.00 0.00", "N2 -1.77 -1.05 -0.13", "N3 -0.44 0.26 2.05", "C4 -2.96 -0.76 0.67", "C5 -0.67 -0.80 2.85", "O6 0.32 -0.49 -1.91", "C -1.65 -2.49 -0.38", "H -3.86 -1.08 0.14", "H -3.04 0.31 0.86", "H -2.93 -1.28 1.64", "H -0.78 -2.70 -1.01", "H -2.54 -2.88 -0.89", "H -1.55 -3.05 0.56", "C 2.46 -0.64 1.74", "N 1.68 -0.90 0.53", "C 2.39 -1.87 -0.30", "H 1.98 0.10 2.37", "H 3.46 -0.29 1.47", "H 2.59 -1.56 2.33", "H 3.39 -1.50 -0.56", "H 1.85 -2.04 -1.22", "H 2.52 -2.82 0.24", "C 1.50 2.59 -0.29", "N 0.20 1.93 -0.20", "C -0.90 2.87 -0.27", "H 2.30 1.85 -0.28", "H 1.64 3.28 0.55", "H 1.57 3.17 -1.21", "H -0.90 3.41 -1.23", "H -1.86 2.35 -0.18", "H -0.84 3.61 0.54", "C -0.52 1.55 2.73", "H 0.18 2.25 2.30", "H -1.53 1.97 2.64", "H -0.30 1.44 3.80", "H -0.90 -0.67 3.90", "H -0.61 -1.79 2.43", "Si 0.52 0.17 -3.35", "H -2.52 -0.76 -1.66", "H 1.59 -4.05 -1.95", "O 0.67 -4.16 -2.23", "O -1.97 4.24 -3.34", "O -3.58 2.42 -2.09", "H -3.40 1.46 -2.13", "O -0.82 1.00 -3.77", "O 1.77 1.22 -3.32", "O 0.76 -0.95 -4.50", "O -3.18 -0.60 -2.40", "O 2.94 -2.17 -3.76", "O 2.35 5.57 -2.35", "O 3.94 -3.84 -2.04", "O -2.49 -2.84 -3.78", "H 3.27 5.55 -2.04", "O 2.97 3.52 -3.94", "Si 2.11 4.88 -3.81", "O 0.56 4.47 -3.99", "Si -3.23 3.23 -3.46", "Si -3.29 -1.44 -3.78", "Si 4.25 -3.05 -3.44", "H 4.24 -4.76 -1.98", "Si -0.92 5.04 -4.29"]}, "run_times": ["the ground state of a slab in VASP, in PBEsol and then r²SCAN and then HSE06, with its answer to a field (147 atoms): 2,228 s on 16 vCPUs (Intel Xeon).", "a core hole of a slab in VASP, in PBEsol and then r²SCAN and then HSE06, 6 runs (147 atoms): 1,448 to 2,954 s each on 16 vCPUs (AMD EPYC, Intel Xeon)."]}